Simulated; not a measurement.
{"formula": "Gd0.375Y0.625NbO4", "space_group": "C2/c", "property": "random alloy", "of": {"alloy": "Gd1-xYxNbO4", "x": 0.625}, "method": {"name": "r²SCAN on a special quasirandom cell of 96 atoms, at 0 K and without the entropy of mixing; the gap is HSE06's without spin–orbit coupling, from that cell's highest filled level to its lowest empty one", "program": "The DFT code, and icet 4.0 for the arrangement"}, "notes": ["The gap is that of one small arrangement, whose outermost levels may lie on a few atoms, so it can differ in a larger cell.", "In our tests two codes' mixing energies differed by up to 1.3 meV per atom, which here would be 0.03 eV in the interaction parameter.", "r²SCAN can choose the wrong magnetic order for an end member, or give one to a crystal that really has none.", "The distances are means over each shared site's 8 nearest atoms.", "Our list of phases has no other structure of this formula, so none was compared."], "structure": {"cell": {"a": 7.113, "b": 11.036, "c": 5.107, "beta": 131.78}, "sites": [[{"Gd": 0.375, "Y": 0.625}, "4e", 0, 0.1285, 0.25], ["Nb", "4e", 0, 0.6079, 0.25], ["O", "8f", 0.1593, 0.2901, 0.6617], ["O", "8f", 0.2461, 0.4674, 0.1995]], "relaxed_in": "r²SCAN", "starting_structure": "one between the relaxed GdNbO4 and YNbO4, both begun in the structure of GdNbO4, which is a calculated one from the Materials Project"}, "values": {"band_gap_eV": 5.25, "mixing_energy_meV_per_atom": 0.6, "interaction_parameter_eV_per_shared_site": 0.017, "formation_energy_eV_per_atom": -3.443, "net_spin_moment_μB_per_atom": 0.0, "mean_sizes_of_spin_moments_in_atomic_spheres_μB": {"Gd": 6.88}, "density_g_per_cm3": 6.03, "volume_Å3_per_atom": 12.46, "volume_above_vegards_law_percent": 0.0, "mean_nearest_neighbour_distances_Å": {"Gd–O": 2.39, "Y–O": 2.36}}, "ground_state": {"method": "r²SCAN", "program": "dft", "energy_above_hull_meV_per_atom": 1}, "notes_on_the_results": {"notes": ["The cell's spins were started in the antiferromagnetic order that was found for GdNbO4. No other start was tried, so a lower state may exist, and a real alloy's spins may be disordered. The mixing energy is taken from each end member's own lowest state, which for YNbO4 has no moments.", "The search for the arrangement kept half of the Y atoms on the sites of each direction of spin, as a random alloy has them on average. The cell is partly ordered, since its pairs' correlations miss a random alloy's by up to 0.31, so its mixing energy may differ from a random alloy's.", "The structure is the supercell's average, in GdNbO4's symmetry, and the atoms lie up to 0.03 Å from its sites. A learned potential took the relaxation's first steps, and DFT finished it.", "The formation energy is relative to ferromagnetic hcp Gd, hcp Y (ferromagnetic in r²SCAN, unlike the real metal; the moments lower it by about 40 meV per atom), bcc Nb and O₂ molecules."], "on_the_method": {"known_error": "In our tests on 35 oxides of early transition metals to which it gave over 4 eV, HSE06's gap was always wider than the measured one, mostly an edge of absorption, by 1.0 eV on average."}}, "run_times": {"this_property": ["r²SCAN single point, 11 runs: from 9 s (12 atoms, 60 k-points, spin-polarised, light settings) to 50 s (12 atoms, 256 k-points, spin-polarised) on 4 vCPUs, summing to 3.5 min.", "r²SCAN single point, 7 runs (spin-polarised): from 9 s (24 atoms, 30 k-points, light settings) to 12 min (96 atoms, 48 k-points) on 16 vCPUs, summing to 13 min.", "r²SCAN relaxation, 2 runs (12 atoms): 12 s (75 k-points, 6 steps) and 23 s (60 k-points, spin-polarised, 7 steps) on 4 vCPUs.", "r²SCAN relaxation (96 atoms, 8 k-points, spin-polarised, 5 steps): 78 s on 16 vCPUs (AMD EPYC).", "r²SCAN single point with band energies, 5 runs (12 atoms): from 7 s (75 k-points, bands at 27 k-points) to 2.0 min (256 k-points, bands at 111 k-points, spin-polarised) on 4 vCPUs, summing to 4.3 min.", "r²SCAN single point with band energies, 3 runs: from 10 s (12 atoms, 75 k-points, bands at 111 k-points) to 25 min (96 atoms, 48 k-points, bands at 49 k-points, spin-polarised) on 16 vCPUs, summing to 41 min.", "The learned potential PET-MAD, first guess at the structure, which DFT may not use (12 atoms): 13 s on 4 vCPUs (Intel Xeon).", "The learned potential PET-OMat, relaxations of the shaken end members, with the choice of their supercell (96 atoms): 39 s on 4 vCPUs (Intel Xeon).", "icet and the learned potential PET-OMat, search for a special quasirandom structure, and its relaxation to start DFT from, 2 runs (96 atoms): 26 s to 3.0 min each on 4 vCPUs.", "HSE06 single point with band energies (96 atoms, 4 k-points, bands at 1 k-point, spin-polarised): 9.2 min on 32 vCPUs (Intel Xeon).", "Together these used 21 vCPU-hours.", "Its runs, timed or not, include those on its pure end members."]}}